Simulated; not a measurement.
{"series": "added F (3/2 for each (1×1) cell), on bare fcc (110) faces of the class: metal", "what_changes": "the material, and with it the slab's cell and thickness", "about": "These values are gathered from the members' own records, and the series may have further members that aren't given here. A pair of members is compared in the methods that have both. The methods disagree on it if two put it in opposite orders, each by more than any stated margin, and it's otherwise too close to tell if one is within that margin. Signs are counted likewise. A percentage is null where the mean size is within the margin. Agreement between methods doesn't show that they're right.", "quantities": [{"quantity": "the mean energy of 1/2 F₂(g) → F(surface), in eV", "methods_and_checks": ["r²SCAN+rVV10, on the lowest structures that a search on learned potentials and DFT's relaxations found. A mean or a change counts from the starting surface. RPBE and rev-vdW-DF2 are single points on the r²SCAN+rVV10 structures and lattice, and of those only rev-vdW-DF2 has dispersion. The cell keeps the untreated lattice, so a modified layer can be strained. Energies have no zero-point, thermal or spin–orbit terms, and none is a barrier. Against measurements, r²SCAN+rVV10 overbound atoms on metals by a mean 12% of their bonds (28% for halogens), where RPBE erred by 5%, and its shifts of levels were off by 38%. Both missed our marks."], "members": [{"member": "bare Al(110), at 13.3 per nm²", "note": "Back bonds broken in the cell: 28. Added atoms that lie beneath a neighbour: 6. Atoms other than H, N, O, S and halogens that lie over 1.2 Å from the starting places that they best match: 5 Al (up to 3.4 Å; 3 lifted by over 1.5 Å, and at most 3.2). New bonds among the surface's own atoms: 2 Al–Al.", "r²SCAN+rVV10": -4.82, "RPBE": -4.25, "rev-vdW-DF2": -4.58}, {"member": "bare Cu(110), at 16.7 per nm²", "note": "Back bonds broken in the cell: 19. Added atoms that lie beneath a neighbour: 6. Atoms other than H, N, O, S and halogens that lie over 1.2 Å from the starting places that they best match: 3 Cu (up to 2.8 Å; 3 lifted by over 1.5 Å, and at most 2.2).", "r²SCAN+rVV10": -3.03, "RPBE": -2.34, "rev-vdW-DF2": -2.64}], "agreement": {"margin": 0.03, "all methods": {"on_each_member's_sign": {"agree": 2, "disagree": 0}, "on_each_pair's_order": {"agree": 1, "disagree": 0}}, "RPBE against r²SCAN+rVV10": {"on_each_member's_sign": {"agree": 2, "disagree": 0}, "on_each_pair's_order": {"agree": 1, "disagree": 0}, "mean_difference": 0.63, "mean_absolute_difference_as_percent_of_the_mean_size": 16.1, "mean_absolute_difference_in_changes_between_members_as_percent_of_their_mean_size": 6.7}, "rev-vdW-DF2 against r²SCAN+rVV10": {"on_each_member's_sign": {"agree": 2, "disagree": 0}, "on_each_pair's_order": {"agree": 1, "disagree": 0}, "mean_difference": 0.315, "mean_absolute_difference_as_percent_of_the_mean_size": 8.0, "mean_absolute_difference_in_changes_between_members_as_percent_of_their_mean_size": 8.4}}}, {"quantity": "the change of the work function, in eV", "methods_and_checks": ["r²SCAN+rVV10, on the lowest structures that a search on learned potentials and DFT's relaxations found. A mean or a change counts from the starting surface. RPBE and rev-vdW-DF2 are single points on the r²SCAN+rVV10 structures and lattice, and of those only rev-vdW-DF2 has dispersion. The cell keeps the untreated lattice, so a modified layer can be strained. Energies have no zero-point, thermal or spin–orbit terms, and none is a barrier. Against measurements, r²SCAN+rVV10 overbound atoms on metals by a mean 12% of their bonds (28% for halogens), where RPBE erred by 5%, and its shifts of levels were off by 38%. Both missed our marks. A rebuilt layer's shift of levels depends on the structure that its search ended in, which all the methods share. In 76 such layers a second search moved it by a mean 22% (0.24 eV) in r²SCAN+rVV10, and by up to 2 eV, with a change of sign. It moved 78 plain overlayers' shifts by a mean 4%, and seven of those by 0.05 to 0.5 eV."], "members": [{"member": "bare Al(110), at 13.3 per nm²", "r²SCAN+rVV10": 0.78, "RPBE": 0.77, "rev-vdW-DF2": 0.82}, {"member": "bare Cu(110), at 16.7 per nm²", "r²SCAN+rVV10": 1.81, "RPBE": 1.86, "rev-vdW-DF2": 1.9}], "agreement": {"margin": 0.03, "all methods": {"on_each_member's_sign": {"agree": 2, "disagree": 0}, "on_each_pair's_order": {"agree": 1, "disagree": 0}}, "RPBE against r²SCAN+rVV10": {"on_each_member's_sign": {"agree": 2, "disagree": 0}, "on_each_pair's_order": {"agree": 1, "disagree": 0}, "mean_difference": 0.02, "mean_absolute_difference_as_percent_of_the_mean_size": 2.3, "mean_absolute_difference_in_changes_between_members_as_percent_of_their_mean_size": 5.8}, "rev-vdW-DF2 against r²SCAN+rVV10": {"on_each_member's_sign": {"agree": 2, "disagree": 0}, "on_each_pair's_order": {"agree": 1, "disagree": 0}, "mean_difference": 0.065, "mean_absolute_difference_as_percent_of_the_mean_size": 5.0, "mean_absolute_difference_in_changes_between_members_as_percent_of_their_mean_size": 4.9}}}]}